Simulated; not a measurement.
{"formula": "Rh5Ir3", "space_group": "Pmm2", "property": "relaxed structure and formation energy", "method": {"name": "r²SCAN", "program": "dft", "known_error": "On alloys and other crystals with few anions or none in our tests, it missed measured formation enthalpies by 0.05 eV per atom and volumes by 1.5% on average. Its competing phases and elements may have used any of our builds. Put on one zero, their energies agreed within 0.13 meV per atom in nine of ten, but about one magnetic run in fifty ended in another state."}, "notes": ["A learned potential took the relaxation's first steps, and DFT finished it. No distortion of lower symmetry was looked for, except any that an order of spins or orbitals brings, so the crystal may be unstable against one.", "The values with spin–orbit coupling rest on a further run, with no atom moved. All the others leave it out.", "The hull is built from a list of measured and predicted phases of these elements, in the same method. Most of those were relaxed by a learned potential and then loosely by DFT, which in a few left the potential's cell as it was.", "In our tests the cohesive energies of 22 transition metals missed by 0.4 eV per atom on average, and a compound carries its elements' errors in proportion.", "The states at the Fermi level are averaged over about 0.1 eV.", "A label such as Rh1 counts that element's sites, in the structure's order.", "The formation energy is relative to fcc Rh and fcc Ir."], "values": {"formation_energy_eV_per_atom": -0.017, "energy_above_hull_meV_per_atom": 9, "cohesive_energy_eV_per_atom": 6.09, "band_gap_eV": 0.0, "states_at_fermi_level_per_eV_per_atom": 1.09, "unenhanced_sommerfeld_coefficient_mJ_per_K2_per_mol_of_atoms": 2.58, "density_g_per_cm3": 16.29, "volume_Å3_per_atom": 13.9, "magnetic_order": "none", "formation_energy_with_spin_orbit_eV_per_atom": -0.025, "band_gap_with_spin_orbit_eV": 0.0, "states_at_fermi_level_with_spin_orbit_per_eV_per_atom": 1.09, "dimensions_of_bonding": 3, "is_polar": true, "nearest_neighbours_Å": {"Ir–Ir": 2.69, "Rh–Ir": 2.69, "Rh–Rh": 2.69}, "neighbours": {"Rh1": "4 Ir at 2.70 Å and 8 Rh (4 at 2.70 and 4 at 2.71 Å) [cuboctahedron]", "Rh2": "6 Ir (4 at 2.69 and 2 at 2.70 Å) and 6 Rh at 2.70 Å [cuboctahedron]", "Rh3": "4 Ir at 2.69 Å and 8 Rh (4 at 2.70 and 4 at 2.71 Å) [cuboctahedron]", "Rh4": "10 Rh (1 at 2.69, 4 at 2.70 and 5 at 2.71 Å) and 2 Ir at 2.70 Å [cuboctahedron]", "Ir1": "6 Ir (4 at 2.69 and 2 at 2.70 Å) and 6 Rh at 2.70 Å [cuboctahedron]", "Ir2": "6 Rh (4 at 2.69 and 2 at 2.70 Å) and 6 Ir (2 at 2.69 and 4 at 2.70 Å) [cuboctahedron]"}, "lowest_mixture_of_other_formulas": [{"formula": "Rh2Ir", "space_group": "Immm", "share_of_atoms": 0.812, "formation_energy_eV_per_atom": -0.025, "structure_is_from": "Alexandria"}, {"formula": "Rh4Ir5", "space_group": "I4/mmm", "share_of_atoms": 0.188, "formation_energy_eV_per_atom": -0.028, "structure_is_from": "OQMD"}], "energy_above_that_mixture_meV_per_atom": 9}, "structure": {"cell": {"a": 2.7, "b": 5.398, "c": 7.628}, "sites": [["Rh", "1a", 0, 0, -0.0006], ["Rh", "1a", 0, 0, 0.4973], ["Rh", "1b", 0, 0.5, 0], ["Rh", "2h", 0.5, 0.2508, 0.7478], ["Ir", "1b", 0, 0.5, 0.4976], ["Ir", "2h", 0.5, 0.2501, 0.249]], "relaxed_in": "r²SCAN", "before_relaxation": {"source": "a calculated one from the Alexandria database", "space_group": "Pmm2", "cell": {"a": 2.73, "b": 5.454, "c": 7.691}, "sites": [["Rh", "1a", 0, 0, 0], ["Rh", "1a", 0, 0, 0.4965], ["Rh", "1b", 0, 0.5, 0.0005], ["Rh", "2h", 0.5, 0.2511, 0.7471], ["Ir", "1b", 0, 0.5, 0.4967], ["Ir", "2h", 0.5, 0.2505, 0.249]]}}, "notes_on_the_results": {"notes": ["Another structure of this formula, one from our own calculations in space group C2/m, lies 7 meV per atom below the crystal. That structure has a formation energy of −0.023 eV per atom and 13.9 Å³ per atom, and is listed with 8 atoms in its primitive cell. On its own mesh of k-points, that structure's gap is zero in r²SCAN.", "No lower state came from starting with parallel or opposed spins."]}, "run_times": {"relaxation_and_ground_state": ["The learned potential PET-MAD, first guess at the structure, which DFT may not use (8 atoms): 12 s on 4 vCPUs (AMD EPYC).", "r²SCAN single point, 21 runs (8 atoms): from 7 s (300 k-points, light settings) to 47 s (770 k-points) on 4 vCPUs, summing to 9.8 min.", "r²SCAN relaxation (8 atoms, 360 k-points, 5 steps): 12 s on 16 vCPUs (Intel Xeon).", "r²SCAN single point with band energies (8 atoms, 400 k-points, bands at 345 k-points): 15 s on 16 vCPUs (AMD EPYC).", "r²SCAN single point with density of states (8 atoms, 162 k-points, 1,296-point k-mesh for the density of states): 17 s on 4 vCPUs (AMD EPYC).", "r²SCAN+SOC single point with density of states (8 atoms, 162 k-points, 1,296-point k-mesh for the density of states): 54 s on 16 vCPUs (Intel Xeon).", "Together these used 63 vCPU-minutes."]}}